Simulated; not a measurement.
{"formula": "LaTm3S6", "space_group": "P2_1/m", "property": "elastic stiffness", "method": {"name": "r²SCAN, from the stresses under strains of about 1% with the atoms relaxed, at 0 K", "program": "our DFT code", "known_error": "In our tests of r²SCAN on semiconductors and insulators without moments, the bulk modulus was typically 6% from the measured one (167 crystals), and the shear modulus 4%, mostly too high (57)."}, "notes": ["The constants are the independent ones, in Voigt's notation, with x along a and y in the plane of a and b.", "The first three moduli are a polycrystal's, as Hill's means of Reuss's and Voigt's bounds, and they give the sound speeds and the Debye temperature. The hydrostatic bulk modulus is a single crystal's, in the limit of zero pressure. The minimum conductivity is Cahill's estimate of what vibrations alone would carry in the same solid fully disordered, at high temperature, and isn't the crystal's.", "An elastically stable crystal can still have unstable vibrations.", "With 4f held in the core, any softening from those electrons' order or their response to a strain is left out. In our tests on 19 such crystals of trivalent lanthanides, eight of them elements, the bulk modulus was typically 4% from the measured one.", "The remaining notes are on the crystal's structure and ground state.", "Tm is calculated as trivalent, with its 4f electrons held in the core, so their moment and levels are left out. Its PAW file is pslibrary's, regenerated with an added f projector that was set by agreement with VASP.", "Tm's empty 4f level may really lie below the conduction band, and narrow the gap.", "The gap in r²SCAN is typically 20 to 30% too narrow, by our tests."], "structure": {"cell": {"a": 10.996, "b": 3.967, "c": 11.255, "beta": 108.93}, "sites": [["La", "2e", 0.0519, 0.25, 0.1965], ["Tm", "2e", 0.1614, 0.25, 0.5885], ["Tm", "2e", 0.4464, 0.25, 0.3338], ["Tm", "2e", 0.6783, 0.25, 0.0009], ["S", "2e", 0.1227, 0.25, 0.9635], ["S", "2e", 0.3921, 0.25, 0.5556], ["S", "2e", 0.478, 0.25, 0.1111], ["S", "2e", 0.7276, 0.25, 0.7693], ["S", "2e", 0.8003, 0.25, 0.2514], ["S", "2e", 0.918, 0.25, 0.5902]], "relaxed_in": "r²SCAN", "starting_structure": "a calculated one from the Materials Project"}, "values": {"bulk_modulus_GPa": 79.4, "shear_modulus_GPa": 38.8, "young_modulus_GPa": 100, "poisson_ratio": 0.29, "elastically_stable": true, "elastic_constants_GPa": {"C11": 131, "C12": 40.2, "C13": 56.8, "C22": 139, "C23": 55.3, "C33": 142, "C44": 42.2, "C55": 38.4, "C66": 30.0, "C15": 0.9, "C25": -0.6, "C35": -10.7, "C46": -1.7}, "density_g_per_cm3": 5.99, "hydrostatic_bulk_modulus_GPa": 79.0, "bulk_modulus_bounds_GPa": [79.0, 79.7], "shear_modulus_bounds_GPa": [38.1, 39.5], "universal_anisotropy_index": 0.2, "bulk_over_shear_modulus": 2.05, "young_moduli_along_x_y_z_GPa": [105, 115, 103], "linear_compressibilities_along_x_y_z_per_TPa": [4.74, 4.43, 3.48], "longitudinal_sound_speed_km_per_s": 4.68, "transverse_sound_speed_km_per_s": 2.54, "mean_sound_speed_km_per_s": 2.84, "debye_temperature_K": 296, "minimum_lattice_thermal_conductivity_W_per_m_K": 0.67}, "ground_state": {"method": "r²SCAN", "program": "our DFT code", "energy_above_hull_meV_per_atom": 0, "magnetic_order_without_4f_moments": "none"}, "run_times": {"this_property": ["Our DFT code, r²SCAN relaxation in a fixed cell for the elastic constants, 9 runs (20 atoms, 48 k-points): from 16 s (3 steps) to 33 s (5 steps) on 16 vCPUs (AMD EPYC), summing to 4.0 min."]}}